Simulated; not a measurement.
{"formula": "CaFe3(CO3)4", "space_group": "R3", "property": "band gap", "method": {"name": "HSE06, without phonons or spin–orbit coupling", "program": "dft", "known_error": "In our tests on 44 magnetic insulators of 3d metals, HSE06 missed the measured gap, mostly an edge of absorption, by 0.7 eV on average, and was usually too wide."}, "notes": ["Whether the gap is direct is judged in the zone of the magnetic cell, which is twice as large as the crystal's primitive cell and folds its bands.", "Excitations within a partly filled d shell can absorb light far below this gap.", "The remaining notes are on the crystal's structure and ground state.", "r²SCAN+U can choose the wrong magnetic order, or give one to a crystal that really has none.", "With a U, an order of the d orbitals can distort a crystal far more than it really does."], "caution": "The crystal's structure or ground state is in some doubt; see the notes after the results.", "structure": {"cell": {"a": 9.598, "c": 7.982}, "sites": [["Ca", "3a", 0, 0, 0], ["Fe", "9b", 0.0066, 0.5422, 0.0175], ["C", "3a", 0, 0, 0.519], ["C", "9b", 0.1264, 0.3337, 0.8533], ["O", "9b", 0.0151, 0.6, 0.5403], ["O", "9b", 0.1288, 0.4531, 0.4991], ["O", "9b", 0.1346, 0.1331, 0.5192], ["O", "9b", 0.1405, 0.4733, 0.8568]], "relaxed_in": "r²SCAN+U (U = 2.5 eV on Fe)", "starting_structure": "a calculated one from the Alexandria database"}, "values": {"band_gap_eV": 3.8, "gap_type": "indirect, but nearly direct", "least_direct_gap_eV": 3.81, "sizes_of_the_largest_moments_within_atomic_spheres_μB": {"Fe": 3.47}}, "ground_state": {"method": "r²SCAN+U", "program": "dft", "energy_above_hull_meV_per_atom": 18, "band_gap_eV": 3.15, "magnetic_order": "antiferromagnetic"}, "notes_on_the_results": {"notes": ["The remaining notes are on the crystal's structure and ground state.", "The crystal's relaxation began in space group R32 with 20 atoms in the primitive cell, and didn't keep that symmetry."]}, "run_times": {"this_property": ["HSE06 single point with band energies (40 atoms, 12 k-points, bands at 8 k-points, spin-polarised): 4.6 min on 16 vCPUs (AMD EPYC)."]}}